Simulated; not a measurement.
{"formula": "CrNi5As", "space_group": "P4/mmm", "property": "Bader charges", "method": {"name": "r²SCAN, with Bader's analysis of the density", "program": "our DFT code", "known_error": "In our tests on over 100 crystals, our DFT code's and VASP's mean charges of an element differed by 0.01 e in the median, and by about 0.3 e at most, in perchlorates, where our DFT code's match a calculation with all the electrons."}, "notes": ["Sites are numbered by element in the order of the structure's list, and are given only where an element's atoms differ by 0.05 e or more.", "A Bader charge is not an oxidation state: in a salt it's usually smaller, and in an alloy it also counts how the atoms share the space.", "Our own script averages the atoms' charges, and gives any maximum of the density on a bond between two like atoms of a non-metal or metalloid to those atoms.", "Electrons between the atoms, as in an electride, count as an atom's unless the density has a maximum there.", "The remaining notes are on the crystal's structure and ground state.", "r²SCAN puts the magnetic metals Cr, Fe and Co too low in energy beside many of their compounds, so one that has been made can seem unstable, most of all where that element is among its competing phases.", "r²SCAN can give a metal moments that are too large, or that the real one lacks, and can choose the wrong order."], "values": {"mean_charges_e": {"Cr": 0.86, "Ni": -0.13, "As": -0.21}, "charges_of_unlike_sites_e": {"Ni1": -0.24, "Ni2": -0.1}, "mean_basin_volumes_Å3": {"Cr": 10.0, "Ni": 11.7, "As": 15.1}}, "structure": {"cell": {"a": 3.592, "c": 6.491}, "sites": [["Cr", "1a", 0, 0, 0], ["Ni", "1c", 0.5, 0.5, 0], ["Ni", "4i", 0, 0.5, 0.2707], ["As", "1d", 0.5, 0.5, 0.5]], "relaxed_in": "r²SCAN", "starting_structure": "a calculated one from the Alexandria database"}, "ground_state": {"method": "r²SCAN", "program": "our DFT code", "energy_above_hull_meV_per_atom": 82, "magnetic_order": "ferromagnetic"}, "run_times": {"this_property": ["Our DFT code, r²SCAN single point with Bader charges (7 atoms, 1,024 k-points, spin-polarised): 74 s on 4 vCPUs (AMD EPYC)."]}}